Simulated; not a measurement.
{"formula": "LaRhF6", "space_group": "R-3", "property": "lattice thermal conductivity", "of": {"temperature_K": 300}, "method": {"name": "harmonic phonons by finite displacements in r²SCAN", "program": "Our DFT code for the forces and phonopy 4.13 for the interpolation, with our own scripts for the force constants and sums", "known_error": "In our tests of r²SCAN, 11 of 136 crystals with a measured structure had an imaginary mode, and in 7 crystals whose lowest mode was at 20i to 73i cm⁻¹, VASP's lay within 9 cm⁻¹ of it."}, "notes": ["Wavevectors q are in the reciprocal axes of the conventional cell.", "The remaining notes are on the crystal's structure and ground state.", "In our tests on compounds of Rh, Ir, Pd, Pt or Au with oxygen or a halogen, the gap in r²SCAN was typically 30 to 50% narrower than HSE06's, which may itself be too wide."], "values": {"conductivity_W_per_m_K": null}, "structure": {"cell": {"a": 5.312, "c": 15.216}, "sites": [["La", "3a", 0, 0, 0], ["Rh", "3b", 0, 0, 0.5], ["F", "18f", 0.0406, 0.3617, 0.2439]], "relaxed_in": "r²SCAN", "starting_structure": "a calculated one, made by putting other elements into a structure from the Materials Project or the Crystallography Open Database and relaxing it with the learned potential PET-OMat"}, "ground_state": {"method": "r²SCAN", "program": "our DFT code", "energy_above_hull_meV_per_atom": 91, "magnetic_order": "none"}, "notes_on_the_results": {"notes": ["No conductivity was calculated, since the Boltzmann equation needs every phonon to be real.", "There are imaginary modes at 1 of the 4 wavevectors that were calculated. The lowest calculated mode is 20i cm⁻¹ at q = (1/2, 0, 1/2). It has 53% of its kinetic energy on F and 47% on La, and moves the atoms mostly perpendicular to c. F moves furthest. So the crystal would probably distort at 0 K, unless zero-point motion prevents it. Heat can make such a structure stable, which harmonic phonons can't show."]}, "run_times": {"this_property": ["Our DFT code, r²SCAN single point, 43 runs: from 10 s (8 atoms, 128 k-points) to 34 s (16 atoms, 64 k-points) on 4 vCPUs (AMD EPYC), summing to 20 min.", "Our DFT code, r²SCAN DFPT permittivity and Born charges with their ground state (8 atoms, 5×5×5 k-mesh, further k-points of its own for the field's response): 34 s on 4 vCPUs (Intel Xeon Platinum 8488C).", "phonopy, phonon spectrum and thermal properties from given force constants (8 atoms): 3 s on 4 vCPUs (AMD EPYC).", "phonopy, phonon density of states from given force constants (8 atoms): 2 s on 4 vCPUs (AMD EPYC).", "Together these used 82 vCPU-minutes."]}}